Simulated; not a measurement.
{"material": "amorphous SiO₂/largely crystalline HfO₂ with an oxide layer of 50% Ba and 50% Dy", "family": "dipole layers between amorphous silica and largely crystalline hafnia", "design": {"dopant": "Dy", "codopant": "Ba", "share": 50}, "added_cations_1e14_per_cm2": {"Ba": 3.63, "Dy": 3.63}, "method": "Learned potentials made this structure. NEP89 quenched the two films, and PET-MAD relaxed them, and then, with every mass set to 25 u, melted the middle of the stack at 5000 K, held it at 3200 K for 4.5 ps, cooled it to 1400 K in 9 ps and then to 100 K, and relaxed it. r²SCAN in our DFT code at 500 eV (PAW, Γ point, dipole correction) then relaxed it for up to 12 steps, towards 0.12 eV/Å. Atoms tagged 0 stayed where the potentials put them, and those tagged 2 moved as one body. The undoped stacks' and crystalline oxides' values were calculated beforehand in our DFT code, with the same PAW files. A threshold shift is the vacuum step of a blank, which is the same stack with a layer of HfO₂, less this stack's. The learned potential is poor for open 4f shells, so it melted Y in place of Dy, and only the DFT relaxation tells the two apart. There Dy is trivalent, with its 4f electrons held in the core, so their levels are left out of the gap.", "check_against_measurements": "This method missed its check: for six elements, differences between mean shifts were 0.32 V off, where 0.25 was allowed and predicting no change gives 0.44. That supports a large change's direction, and not its size. The other quantities are unchecked. No measured shift was compared for Ba. Measured with Dy alone, in other stacks: about −0.25 V from a 1 nm cap, of which an unknown share reached the interface (Van Elshocht et al., Journal of Vacuum Science and Technology B 27, 209, 2009).", "limits": "There is no silicon channel, gate metal or fixed charge, and the layer was put at the interface by hand. The potentials have no explicit long-range electrostatics. PET-MAD's energies favour large dipoles more than r²SCAN's do, so it probably exaggerates differences between layers. The slab's free faces can set its gap. The melt's height is fixed by an assumed volume for each oxide, which the added thickness mostly repeats.", "note": "This is one small glass. Its step scatters from glass to glass by 0.6 to 1.2 V, depending on the layer, so only the mean of many is a prediction. A state's shares are as our DFT code divides it among the atoms, and another division would give other shares.", "caution": "Some of these results are doubtful; see the notes after them.", "zero_of_the_shifts": "The blank only adds HfO₂ to HfO₂, which should shift nothing, yet its vacuum step lies 0.26 ± 0.05 V from that of the stack with no layer, for an unknown cause. So the zero of these shifts is unsure by about that much, and those from the blank were mostly more negative than the measured ones.", "threshold_shift_of_all_cells_V": {"mean": -0.98, "standard_error": 0.08, "cells": 128, "mean_from_the_stack_with_no_layer": -0.715}, "r2SCAN": {"vacuum_step_hafnia_less_silica_eV": -1.19, "slab_gap_eV": 3.117, "highest_filled_state_shares": {"O": 0.95, "Si": 0.05, "Hf": 0.0, "Dy": 0.0, "Ba": 0.01}, "lowest_empty_state_shares": {"O": 0.52, "Si": 0.46, "Hf": 0.0, "Dy": 0.0, "Ba": 0.03}, "threshold_shift_V": -0.455, "largest_force_left_eV_per_angstrom": 0.481, "dopants": {"Ba": {"effective_coordination_number": 5.06, "oxygen_bond_angstrom": 2.677, "share_of_its_oxygens_on_Si": 0.84, "share_of_its_oxygens_on_Hf": 0.16}, "Dy": {"effective_coordination_number": 5.29, "oxygen_bond_angstrom": 2.252, "share_of_its_oxygens_on_Si": 0.53, "share_of_its_oxygens_on_Hf": 0.47}}, "Si_O_Si_bridges": 38, "oxygens_on_one_Si": 19, "O_O_bonds": 0}, "structure_from_the_learned_potentials": {"cell_angstrom": [10.5, 10.5, 30.0], "elements": "O O O O O O Si Si Si O O O Si O Si Si Si Si O O O O O Si O O O Si O O Si O O O Si O O O Si O O Si O O O O O Si Si O Si O O O O O Si O O Si O Si O Si Si Si O O Si O O O O Hf Hf O Hf Hf O O Hf O O O Hf O O O O O O O Hf O Hf O O O O O Hf Hf O O O Hf Hf Hf O Hf O Hf O O O Hf O Hf O O O O O Hf O O O O O Hf O O Hf O Hf O O O Hf O O Hf Hf O Dy O O O Ba O O Dy Ba O O O Dy Ba Dy O Ba O", "tags": "110011000000110100011000011101011011011011000001000010111000010101010111122221121222212121222121212221222112111121121212212111122212111111112212111111111111111111", "positions_angstrom": [[1.573, 9.79, 12.604], [5.821, 6.495, 14.732], [2.245, 6.961, 6.185], [9.739, 0.756, 5.399], [0.921, 1.473, 11.26], [5.908, 9.966, 10.825], [4.377, 3.445, 6.967], [8.325, 4.834, 6.747], [2.793, 5.748, 7.114], [3.972, 4.904, 6.334], [1.731, 2.239, 9.037], [9.006, 8.667, 5.726], [4.817, 5.906, 15.817], [7.942, 1.169, 10.313], [6.05, 4.673, 8.975], [8.254, 2.777, 10.423], [5.438, 9.182, 6.803], [8.047, 7.608, 6.524], [8.058, 1.578, 7.17], [1.453, 4.037, 10.952], [3.446, 7.261, 11.06], [2.16, 9.079, 7.936], [0.265, 2.458, 6.975], [9.608, 6.411, 8.758], [4.755, 3.789, 8.527], [7.016, 3.82, 10.037], [5.138, 9.24, 13.471], [0.604, 10.388, 11.487], [3.973, 8.956, 6.128], [9.419, 6.123, 10.3], [6.451, 1.424, 7.047], [8.395, 2.615, 12.092], [4.083, 7.212, 16.567], [10.213, 9.863, 7.606], [8.283, 0.918, 11.92], [9.712, 3.051, 9.795], [1.187, 9.284, 5.528], [5.532, 5.992, 9.772], [4.228, 3.359, 14.526], [9.506, 5.06, 7.86], [7.145, 0.337, 12.901], [3.162, 8.536, 16.85], [5.422, 9.258, 8.446], [1.712, 4.614, 7.586], [3.032, 2.526, 6.853], [6.487, 8.022, 6.397], [5.645, 2.652, 6.335], [4.106, 6.772, 9.785], [9.346, 2.083, 6.309], [3.34, 6.514, 8.426], [2.411, 8.58, 6.4], [6.914, 4.845, 7.594], [3.745, 0.53, 9.793], [8.411, 7.38, 8.132], [0.581, 9.505, 10.093], [9.562, 10.46, 12.092], [0.758, 2.779, 10.3], [0.404, 7.352, 8.529], [8.251, 6.157, 5.81], [1.647, 2.975, 7.608], [6.047, 0.08, 6.244], [5.642, 10.325, 12.393], [5.942, 1.275, 8.58], [9.526, 5.231, 15.102], [10.173, 9.781, 5.985], [5.176, 0.042, 9.452], [8.738, 3.546, 5.826], [5.708, 5.181, 16.996], [0.667, 8.96, 8.55], [1.669, 8.32, 16.247], [4.522, 0.966, 12.572], [6.057, 0.996, 17.524], [7.197, 6.469, 19.247], [2.033, 4.392, 23.069], [9.03, 4.386, 23.075], [0.281, 0.251, 22.777], [0.286, 6.976, 24.17], [7.428, 8.104, 20.456], [5.551, 9.158, 20.798], [7.284, 5.502, 22.79], [9.008, 0.169, 18.38], [7.284, 0.252, 22.784], [5.536, 5.832, 24.601], [0.266, 2.973, 22.586], [3.782, 1.723, 24.17], [10.47, 1.367, 19.317], [2.031, 0.583, 24.587], [10.177, 6.905, 18.659], [5.53, 3.02, 24.554], [1.92, 9.472, 20.885], [2.041, 8.276, 24.533], [3.8, 8.225, 22.582], [0.278, 1.724, 24.169], [3.822, 9.849, 16.102], [3.791, 6.978, 24.17], [0.01, 4.098, 18.821], [9.037, 8.273, 24.547], [9.027, 3.945, 20.938], [2.037, 5.836, 24.593], [2.025, 3.023, 24.536], [5.537, 9.638, 23.066], [0.213, 8.024, 20.432], [9.033, 0.578, 24.595], [3.786, 0.252, 22.775], [5.541, 8.274, 24.545], [7.201, 2.87, 20.562], [5.884, 0.246, 19.368], [5.536, 4.387, 23.078], [3.054, 8.85, 18.481], [3.783, 2.661, 20.456], [2.139, 4.07, 20.943], [5.518, 5.137, 18.97], [5.528, 0.578, 24.593], [9.026, 9.328, 20.901], [1.848, 6.916, 20.555], [7.28, 1.724, 24.177], [5.562, 1.648, 20.826], [9.032, 9.637, 23.068], [4.749, 3.788, 13.09], [9.039, 5.83, 24.599], [3.79, 2.974, 22.589], [9.341, 6.635, 15.988], [3.788, 5.5, 22.785], [1.814, 0.252, 19.152], [7.396, 3.956, 18.824], [5.587, 4.195, 20.898], [9.536, 5.685, 13.563], [9.024, 3.021, 24.553], [7.278, 2.971, 22.592], [2.035, 9.642, 23.062], [8.951, 1.716, 17.071], [0.283, 5.499, 22.784], [3.437, 7.999, 20.423], [5.406, 2.737, 15.505], [0.494, 3.011, 20.484], [9.104, 6.736, 20.902], [0.241, 9.378, 18.73], [7.743, 1.197, 19.679], [10.34, 7.994, 16.974], [4.542, 6.636, 19.644], [0.28, 8.223, 22.584], [7.289, 6.978, 24.176], [8.981, 5.428, 19.375], [7.29, 8.222, 22.587], [3.2, 10.44, 13.909], [2.036, 1.642, 20.612], [0.307, 4.413, 15.654], [3.127, 2.129, 14.766], [0.822, 6.377, 11.907], [9.054, 9.443, 16.709], [8.204, 4.29, 15.378], [7.149, 3.026, 16.706], [6.63, 8.798, 15.574], [4.248, 3.479, 18.68], [1.867, 1.327, 17.417], [7.329, 9.315, 18.821], [4.009, 1.618, 16.941], [3.775, 2.72, 10.968], [0.314, 2.835, 17.037], [3.745, 4.766, 15.315], [7.052, 5.127, 12.937], [3.876, 0.796, 19.15]]}, "structure_after_r2SCAN": {"cell_angstrom": [10.5, 10.5, 30.0], "elements": "O O O O O O Si Si Si O O O Si O Si Si Si Si O O O O O Si O O O Si O O Si O O O Si O O O Si O O Si O O O O O Si Si O Si O O O O O Si O O Si O Si O Si Si Si O O Si O O O O Hf Hf O Hf Hf O O Hf O O O Hf O O O O O O O Hf O Hf O O O O O Hf Hf O O O Hf Hf Hf O Hf O Hf O O O Hf O Hf O O O O O Hf O O O O O Hf O O Hf O Hf O O O Hf O O Hf Hf O Dy O O O Ba O O Dy Ba O O O Dy Ba Dy O Ba O", "tags": "110011000000110100011000011101011011011011000001000010111000010101010111122221121222212121222121212221222112111121121212212111122212111111112212111111111111111111", "positions_angstrom": [[1.647, 9.917, 12.609], [6.258, 6.713, 14.545], [2.245, 6.961, 6.185], [9.739, 0.756, 5.399], [0.888, 1.515, 11.25], [5.928, 9.949, 10.781], [4.377, 3.445, 6.967], [8.325, 4.834, 6.747], [2.793, 5.748, 7.114], [3.972, 4.904, 6.334], [1.731, 2.239, 9.037], [9.006, 8.667, 5.726], [5.188, 6.146, 15.583], [7.959, 1.14, 10.296], [6.05, 4.673, 8.975], [8.255, 2.751, 10.422], [5.438, 9.182, 6.803], [8.047, 7.608, 6.524], [8.058, 1.578, 7.17], [1.447, 4.076, 10.895], [3.462, 7.24, 11.062], [2.16, 9.079, 7.936], [0.265, 2.458, 6.975], [9.608, 6.411, 8.758], [4.755, 3.789, 8.527], [7.023, 3.801, 10.018], [5.078, 9.283, 13.394], [0.644, 10.417, 11.476], [3.973, 8.956, 6.128], [9.376, 6.136, 10.3], [6.451, 1.424, 7.047], [8.413, 2.577, 12.084], [4.446, 7.485, 16.292], [10.213, 9.863, 7.606], [8.316, 0.889, 11.9], [9.697, 3.055, 9.775], [1.187, 9.284, 5.528], [5.55, 6.004, 9.756], [4.563, 3.578, 14.318], [9.506, 5.06, 7.86], [7.188, 0.259, 12.869], [3.495, 8.768, 16.65], [5.422, 9.258, 8.446], [1.712, 4.614, 7.586], [3.032, 2.526, 6.853], [6.487, 8.022, 6.397], [5.645, 2.652, 6.335], [4.116, 6.774, 9.776], [9.346, 2.083, 6.309], [3.34, 6.514, 8.426], [2.411, 8.58, 6.4], [6.914, 4.845, 7.594], [3.742, 0.544, 9.795], [8.411, 7.38, 8.132], [0.612, 9.504, 10.096], [9.595, 10.431, 12.071], [0.747, 2.804, 10.276], [0.404, 7.352, 8.529], [8.251, 6.157, 5.81], [1.647, 2.975, 7.608], [6.047, 0.08, 6.244], [5.662, 10.33, 12.333], [5.942, 1.275, 8.58], [10.016, 5.254, 14.954], [10.173, 9.781, 5.985], [5.167, 0.047, 9.438], [8.738, 3.546, 5.826], [6.0, 5.402, 16.792], [0.667, 8.96, 8.55], [2.013, 8.601, 16.018], [4.648, 1.057, 12.514], [6.258, 1.179, 17.326], [7.431, 6.585, 19.029], [2.247, 4.512, 22.832], [9.244, 4.506, 22.838], [0.495, 0.37, 22.54], [0.501, 7.095, 23.933], [7.63, 8.221, 20.213], [5.768, 9.306, 20.594], [7.498, 5.621, 22.553], [9.244, 0.213, 18.244], [7.498, 0.372, 22.547], [5.75, 5.951, 24.364], [0.48, 3.092, 22.349], [3.997, 1.842, 23.933], [10.667, 1.424, 19.205], [2.245, 0.702, 24.35], [10.385, 7.024, 18.381], [5.744, 3.14, 24.317], [2.146, 9.603, 20.657], [2.256, 8.395, 24.296], [4.014, 8.344, 22.345], [0.492, 1.843, 23.932], [4.124, 10.136, 15.994], [4.005, 7.097, 23.932], [0.212, 4.183, 18.567], [9.251, 8.392, 24.31], [9.242, 4.073, 20.704], [2.251, 5.955, 24.356], [2.239, 3.142, 24.299], [5.751, 9.757, 22.828], [0.448, 8.129, 20.185], [9.247, 0.697, 24.358], [4.0, 0.372, 22.538], [5.755, 8.393, 24.308], [7.41, 2.982, 20.344], [6.066, 0.382, 19.147], [5.75, 4.506, 22.841], [3.374, 9.014, 18.281], [3.992, 2.819, 20.223], [2.345, 4.203, 20.699], [5.75, 5.288, 18.742], [5.742, 0.697, 24.356], [9.235, 9.453, 20.607], [2.087, 7.048, 20.278], [7.494, 1.843, 23.94], [5.76, 1.788, 20.597], [9.246, 9.756, 22.831], [5.069, 3.948, 12.852], [9.254, 5.95, 24.362], [4.005, 3.093, 22.352], [9.969, 6.771, 15.588], [4.002, 5.619, 22.548], [2.042, 0.417, 18.931], [7.59, 4.071, 18.628], [5.798, 4.327, 20.668], [9.633, 5.454, 13.421], [9.238, 3.14, 24.316], [7.493, 3.09, 22.355], [2.249, 9.761, 22.825], [9.171, 1.701, 16.902], [0.497, 5.618, 22.547], [3.674, 8.142, 20.205], [5.735, 2.969, 15.304], [0.701, 3.127, 20.242], [9.347, 6.851, 20.652], [0.541, 9.477, 18.495], [7.936, 1.303, 19.469], [10.683, 8.148, 16.733], [4.818, 6.802, 19.449], [0.495, 8.343, 22.347], [7.503, 7.097, 23.939], [9.209, 5.544, 19.12], [7.504, 8.341, 22.35], [3.293, 10.601, 13.887], [2.262, 1.782, 20.408], [0.929, 4.515, 15.248], [3.43, 2.375, 14.583], [0.902, 6.384, 11.851], [9.287, 9.48, 16.551], [8.982, 4.306, 15.811], [7.44, 3.077, 16.606], [6.841, 9.105, 15.438], [4.474, 3.642, 18.43], [2.045, 1.547, 17.219], [7.484, 9.423, 18.58], [4.22, 1.912, 16.764], [3.779, 2.779, 10.965], [0.441, 3.03, 16.704], [4.123, 5.03, 15.04], [7.273, 5.474, 12.547], [4.08, 0.988, 18.919]]}, "notes_on_the_results": {"known_limit": "Where our DFT code holds a lanthanide's 4f shell in the core, it uses pslibrary's PAW files with an added f projector. That projector was set by agreement with VASP, so a repeat in VASP isn't wholly independent. "}, "run_times": ["melt and quench of 2 cells with the learned potential PET-MAD, 64 runs (162 atoms): 2,044 to 5,319 s each on 4 vCPUs (AMD EPYC, Intel Xeon).", "r²SCAN relaxation in our DFT code, 128 runs (162 atoms): 120 to 1,355 s each on 16 vCPUs (AMD EPYC, Intel Xeon).", "HSE06 single point in our DFT code, 4 runs (162 atoms): 487 to 841 s each on 16 vCPUs (AMD EPYC)."]}